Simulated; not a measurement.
{"film": "amorphous Ga₂O₃", "defect": "one added H", "method": "Plane-wave PAW DFT in VASP 6.6.1, with the potentials In_d, Ga_d_GW, Zn, O and H, at 450 eV, in a periodic amorphous cell of about 72 metal atoms, made self-consistent at the one k-point (¼, ¼, ¼). Each run begins with a rough one in PBEsol, which in a charged cell gives a BRMIX warning, as it starts from neutral atoms. Every run is a single point at a structure that r²SCAN relaxed in our DFT code, in a cell that a learned potential had quenched. A defect's structure is a minimum from a search about one site. It needn't be the lowest there, nor its charge the stable one. The cell has one defect for about 100 O, and a uniform background cancels any charge. Its O are matched to the perfect film's by the least movement, which also names any vacant site, and a distance from the defect is from the nearest of that site and its H. r²SCAN and LAK are meta-GGAs, and HSE06 is a screened hybrid. A quadrupole coupling, as NMR sees it, is C_Q = eQV_zz/h, where V_zz is the largest principal value in size of the electric field gradient at the nucleus, with the atoms at rest and no spin. η is that tensor's asymmetry, from 0 to 1, and near 1 the sign of C_Q means little. Q is 2.85783 for ²H, −25.58 for ¹⁷O, 772 for ¹¹⁵In, 107 for ⁷¹Ga and 122 for ⁶⁷Zn, in mb (Pyykkö, Mol. Phys. 116, 1328, 2018), the last good to 8%. The cores are frozen, so their polarisation is left out. The atoms described are any H, any hydroxyl's O, the nearest metal to any H on metal and, where electrons are trapped, the nearby metal or pair of metals whose spheres gain most s electrons in r²SCAN. Beside an H, those must also match the metals that hold the electrons in our DFT code. If that leaves no O or no metal, the most changed one is added, which is that within 4 Å whose 1s level the defect moves most, up or down. In, Ga and Zn count as bonded to O within 2.65, 2.35 and 2.5 Å, and to H within 2.45, 2.2 and 2.25, and H to O within 1.3.", "film's_making": "The film is modelled by 8 cubic, periodic and stoichiometric cells of 180 atoms, with no surface and no hydrogen of their own. A learned potential cooled each from a melt, at 10 K/ps from 1,900 to 700 K, at no pressure. r²SCAN relaxed the cells to zero pressure, though a cube keeps a shear stress of about 1 GPa, and aged them: it put a vacancy (neutral, and +2) or a proton at each O, or a hydride beside each metal atom, relaxed, undid that and relaxed again, and kept any form that was over 0.04 eV lower with no O–O or metal–metal bond. A wider search can still find lower ones. A sputtered or ALD film isn't made so, and its structure may differ.", "known_errors": "Against PySCF's r²SCAN with all electrons in 11 small molecules, the gradients at In, Ga and Zn were on average 10 to 12% too small with the usual potentials, and 2 to 4% with semicore ones, which free the next s and p shells. With either they were about 4% too small at O, and 3% too large at H. In four cells of amorphous InGaZnO₄, semicore potentials raised In's by 10%, Ga's by 9% and Zn's by 4%. No value here is corrected for that. In five defects' cells with the usual potentials, a cutoff of 600 eV or four k-points moved an element's in r²SCAN by under 1% on average. No larger cell was tried, and no second code has repeated a film.", "lab_check": "Against seven measured couplings of Zn, Ga and O in crystalline oxides and hydroxides, r²SCAN's median miss was 20%, which misses our bar of 15%, LAK's 20% and HSE06's 18%. r²SCAN's were 20 to 26% too small at three Ga, 43% at the one Zn, and up to 17% too large at three O. With semicore potentials, which we tried afterwards, its median miss was 18%. We found none at In or H, or in a film.", "series": "Quadrupole couplings: added H atoms in amorphous Ga₂O₃", "cell": {"name": "cell 3, site 148", "atoms_with_no_defect": "Ga72 O108", "side_Å": 12.74, "film's_density_g/cm³": 5.26}, "charge": "−1", "hydrogen_is": "a hydroxyl", "atoms_within_4_Å_of_the_defect_or_described_below,_by_their_numbers_in_this_cell,_xyz_in_Å": "H 180: 0.00 0.00 0.00; O 148: -0.63 0.73 0.10; Ga 33: -0.59 1.81 -1.40; O 124: 1.03 1.07 -1.87; Ga 45: -0.53 1.34 1.93; O 125: 0.80 -0.06 2.27; O 77: 0.56 -2.08 -1.23; O 142: -2.15 -1.13 -1.16; Ga 4: 1.29 -0.80 -2.37; Ga 56: -2.74 -0.89 0.65; O 114: -2.13 0.24 2.06; O 139: -1.67 -2.46 0.90; O 82: 0.73 2.75 1.47; Ga 8: -1.38 -2.87 -1.00; O 72: 3.06 1.24 0.79; O 94: -2.03 1.40 -2.49; O 160: 3.07 -1.31 1.24; Ga 10: 2.54 0.58 2.50; O 133: 3.08 -0.64 -1.79; Ga 25: 3.66 -0.31 -0.08; O 149: -2.45 2.69 0.86; Ga 63: 0.73 -1.54 3.42; Ga 13: -2.79 -0.29 -2.62; Ga 70: 2.47 2.98 0.36; O 95: -0.72 3.65 -1.25; Ga 40: 0.78 -0.26 -4.64", "about_this_form": ["Its H is bonded as at charge +1, and metals nearby trap the two further electrons. Except in Ga-rich films with no In, such forms nearly always lie over their site's form at +1 in HSE06, even with the Fermi level at the conduction edge.", "The film doesn't go back once this defect is undone, so its changes include a lasting rearrangement."], "nuclei": [{"nucleus": "²H of atom 180", "is": "a hydroxyl's H", "neighbours_(and_how_many_O_each_metal_has)": "nearest O at 0.969 and 2.38 Å; its O has Ga at 1.85 Å (4 O), Ga at 1.94 Å (5 O)", "C_Q_MHz": {"r²SCAN": 0.286, "LAK": 0.286, "HSE06": 0.287}, "η": {"r²SCAN": 0.08, "LAK": 0.08, "HSE06": 0.08}}, {"nucleus": "¹⁷O of atom 148", "is": "a hydroxyl's O", "neighbours_(and_how_many_O_each_metal_has)": "Ga at 1.85 Å (4 O), Ga at 1.94 Å (5 O); H at 0.969 Å", "from_the_defect_Å": 0.97, "in_the_perfect_film": "Ga at 1.81 Å (4 O), Ga at 1.88 Å (4 O), Ga at 1.99 Å (5 O)", "moved_from_there_Å": 0.53, "in_the_perfect_film_in_r²SCAN": {"C_Q_MHz": 6.64, "η": 0.49}, "C_Q_MHz": {"r²SCAN": -7.06, "LAK": -7.3, "HSE06": -7.04}, "η": {"r²SCAN": 0.93, "LAK": 0.84, "HSE06": 0.96}}, {"nucleus": "⁷¹Ga of atom 4", "is": "a metal with a share of the trapped electrons", "neighbours": "O at 1.87, 1.89 and 1.96 Å; nearest metal Ga at 2.38 Å", "from_the_defect_Å": 2.82, "in_the_perfect_film": "O at 1.80, 1.87, 1.87 and 1.88 Å; nearest metal Ga at 2.90 Å", "moved_from_there_Å": 1.27, "s_electrons_gained_in_r²SCAN": 0.13, "in_the_perfect_film_in_r²SCAN": {"C_Q_MHz": -18.9, "η": 0.64}, "C_Q_MHz": {"r²SCAN": 28.3, "LAK": -29.3, "HSE06": -29.4}, "η": {"r²SCAN": 0.97, "LAK": 0.98, "HSE06": 0.99}}, {"nucleus": "⁷¹Ga of atom 40", "is": "a metal with a share of the trapped electrons", "neighbours": "O at 1.87, 1.87 and 1.88 Å; nearest metal Ga at 2.38 Å", "from_the_defect_Å": 4.71, "in_the_perfect_film": "O at 1.82, 1.84, 1.84 and 1.85 Å; nearest metal Ga at 2.94 Å", "moved_from_there_Å": 0.21, "s_electrons_gained_in_r²SCAN": 0.1, "in_the_perfect_film_in_r²SCAN": {"C_Q_MHz": 2.8, "η": 0.98}, "C_Q_MHz": {"r²SCAN": -23.1, "LAK": -24.5, "HSE06": -24.2}, "η": {"r²SCAN": 0.47, "LAK": 0.44, "HSE06": 0.45}}], "other_atoms_within_4_Å": {"columns": "the atom (and its neighbours), its distance from the defect in Å, C_Q in MHz in the perfect film in r²SCAN, the same here in r²SCAN, LAK and HSE06, and η here in r²SCAN", "rows": ["Ga 33 (4 O) 2.36 22.3 -14.8 -14.8 -15.3 0.66", "O 124 (Ga3) 2.38 4.72 5.51 5.19 5.69 0.32", "Ga 45 (5 O) 2.41 -17.5 20.1 20.3 20.6 0.45", "O 125 (Ga3) 2.41 6.14 6.15 5.81 6.29 0.17", "O 77 (Ga3) 2.48 5.82 4.85 4.51 5.07 0.49", "O 142 (Ga3) 2.69 4.92 5.72 5.43 5.88 0.45", "Ga 56 (5 O) 2.95 13.2 20.9 21.1 21.5 0.34", "O 114 (Ga3) 2.97 5.69 5.36 5.11 5.54 0.87", "O 139 (Ga3) 3.11 5.23 5.02 4.65 5.22 0.67", "O 82 (Ga3) 3.20 5.06 5.49 5.21 5.64 0.58", "Ga 8 (5 O) 3.34 18.8 -24.3 -24.7 -25.0 0.74", "O 72 (Ga3, was Ga4) 3.40 2.34 5.15 4.88 5.33 0.39", "O 94 (Ga3) 3.50 5.87 5.61 5.21 5.83 0.34", "O 160 (Ga3, was Ga2) 3.56 -5.66 4.75 -4.41 -4.95 0.99", "Ga 10 (5 O, was 4 O) 3.61 12.7 12.5 12.6 12.7 0.58", "O 133 (Ga3) 3.62 4.93 5.68 5.39 5.81 0.39", "Ga 25 (4 O) 3.67 20.2 -24.0 -24.0 -25.2 0.57", "O 149 (Ga2, was Ga3) 3.74 4.80 5.05 4.67 5.26 0.60", "Ga 63 (4 O) 3.82 -18.9 -21.1 -21.0 -21.8 0.22", "Ga 13 (4 O) 3.84 24.2 20.9 20.8 21.6 0.87", "Ga 70 (5 O) 3.89 15.9 -7.0 -7.2 -7.3 0.76", "O 95 (Ga3) 3.93 5.95 6.68 6.35 6.84 0.37"]}, "run_times": ["r²SCAN ground state, with core levels and field gradients, in VASP, 2 runs (180 to 181 atoms): 475 to 779 s each on 16 vCPUs (AMD EPYC, Intel Xeon).", "LAK ground state, with core levels and field gradients, in VASP (181 atoms): 788 s on 16 vCPUs (Intel Xeon).", "HSE06 ground state, with core levels and field gradients, in VASP (181 atoms): 4,297 s on 16 vCPUs (AMD EPYC)."]}